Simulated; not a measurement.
{"formula": "Cs2(SH)I", "space_group": "P2_1/m", "property": "relaxed structure and formation energy", "method": {"name": "r²SCAN+rVV10", "program": "dft"}, "notes": ["The values with spin–orbit coupling rest on a further run, with no atom moved. All the others leave it out.", "The hull is built from a list of measured and predicted phases of these elements, in the same method. Most of those were relaxed by a learned potential and then loosely by DFT, which in a few left the potential's cell as it was.", "The formation energy leaves out zero-point energy, which matters with so much hydrogen.", "A label such as Cs1 counts that element's sites, in the structure's order.", "Our list of phases has no other structure of this formula, so none was compared.", "The gap in r²SCAN+rVV10 is typically 20 to 30% too narrow, by our tests."], "caution": "Some of these results are doubtful; see the notes after them.", "values": {"formation_energy_eV_per_atom": -1.287, "energy_above_hull_meV_per_atom": 17, "cohesive_energy_eV_per_atom": 2.97, "band_gap_eV": 3.85, "gap_is_direct": true, "least_direct_gap_eV": 3.85, "density_g_per_cm3": 4.13, "volume_Å3_per_atom": 34.24, "magnetic_order": "none", "formation_energy_with_spin_orbit_eV_per_atom": -1.282, "band_gap_with_spin_orbit_eV": 3.81, "least_direct_gap_with_spin_orbit_eV": 3.81, "dimensions_of_bonding": 3, "is_polar": false, "nearest_neighbours_Å": {"H–S": 1.35, "H–I": 2.94, "Cs–S": 3.62}, "neighbours": {"Cs1": "4 S (1 at 3.62, 2 at 3.76 and 1 at 4.14 Å) and 4 I (1 at 3.82, 1 at 3.84 and 2 at 3.88 Å) [CsS₄I₄ cube]", "Cs2": "4 S (3 at 3.68 and 1 at 3.96 Å) and 4 I (1 at 3.86, 2 at 3.87 and 1 at 3.88 Å) [CsS₄I₄ cube]", "H": "1 S at 1.35 Å, facing 1 I at 2.94 Å (S–H···I 175°)", "S": "1 H at 1.35 Å and 8 Cs at 3.62 to 4.14 Å", "I": "1 H at 2.94 Å (bonded to another atom) and 8 Cs at 3.82 to 3.88 Å"}, "shortest_distances_of_other_pairs_Å": {"Cs–Cs": 3.94}, "lowest_mixture_of_other_formulas": [{"formula": "CsSH", "space_group": "I4/m", "share_of_atoms": 0.6, "formation_energy_eV_per_atom": -0.973, "structure_is_from": "the Materials Project"}, {"formula": "CsI", "space_group": "Pm-3m", "share_of_atoms": 0.4, "formation_energy_eV_per_atom": -1.802, "structure_is_from": "the Materials Project"}], "energy_above_that_mixture_meV_per_atom": 17}, "structure": {"cell": {"a": 7.64, "b": 6.318, "c": 8.42, "beta": 122.58}, "sites": [["Cs", "2e", 0.2318, 0.25, 0.3407], ["Cs", "2e", 0.2602, 0.25, 0.8875], ["H", "2e", 0.7348, 0.25, 0.7248], ["S", "2e", 0.7431, 0.25, 0.8889], ["I", "2e", 0.7578, 0.25, 0.3867]], "relaxed_in": "r²SCAN+rVV10", "before_relaxation": {"source": "a calculated one, made by putting other elements into a structure from the Materials Project or the Crystallography Open Database and relaxing it with the learned potential PET-OMat", "space_group": "P2_1/m", "cell": {"a": 8.009, "b": 5.494, "c": 10.184, "beta": 107.13}, "sites": [["Cs", "2e", 0.2174, 0.25, 0.4004], ["Cs", "2e", 0.2484, 0.25, 0.9581], ["H", "2e", 0.6281, 0.25, 0.7698], ["S", "2e", 0.8025, 0.25, 0.8305], ["I", "2e", 0.691, 0.25, 0.3061]]}}, "notes_on_the_results": {"notes": ["DFT reaches this structure both by itself and after a learned potential has taken the relaxation's first steps. No distortion of lower symmetry was looked for, except any that an order of spins or orbitals brings, so the crystal may be unstable against one.", "The crystal's relaxation moved far from the starting structure.", "The formation energy is relative to bcc Cs, H₂ molecules, orthorhombic S₈ and solid I₂.", "No moments survive from a start with parallel spins.", "The band gap is direct, at Γ."], "on_the_method": {"known_error": "On compounds with a large volume per atom in our tests, it missed measured formation enthalpies by 0.06 eV per atom and volumes by 1.7% on average. Its competing phases and elements may have used any of our builds. Put on one zero, their energies agreed within 0.13 meV per atom in nine of ten, but about one magnetic run in fifty ended in another state."}}, "run_times": {"relaxation_and_ground_state": ["The learned potential PET-MAD, first guess at the structure, which DFT may not use (10 atoms): 19 s on 4 vCPUs (AMD EPYC).", "r²SCAN+rVV10 single point, 4 runs (10 atoms): from 7 s (24 k-points) to 16 s (120 k-points) on 4 vCPUs, summing to 47 s.", "r²SCAN+rVV10 relaxation, 4 runs (10 atoms): from 6 s (24 k-points, 2 steps) to 35 s (24 k-points, 17 steps) on 4 vCPUs, summing to 80 s.", "r²SCAN+rVV10 single point with band energies, 2 runs (10 atoms, 30 k-points): 15 s (bands at 76 k-points) and 16 s (bands at 19 k-points) on 4 vCPUs.", "r²SCAN+rVV10+SOC single point with band energies (10 atoms, 24 k-points, bands at 13 k-points): 29 s on 4 vCPUs (Intel Xeon 6975P-C).", "Together these used 14 vCPU-minutes."]}}